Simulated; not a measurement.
{"formula": "UMn2", "space_group": "Fd-3m", "property": "optical response and colour of a metal", "method": {"name": "r²SCAN", "program": "dft", "known_error": "In our tests on 21 metals, its reflectance near 633 nm missed the measured one by 4 percentage points in the median, but by 19 to 28 in copper, TiN and AuAl₂, and in an earlier test by 38 in VN."}, "notes": ["The spectrum is that of independent particles, without local fields or spin–orbit coupling. The free electrons' damping isn't calculated, but taken as 0.1 eV. The transitions between bands are smeared by 0.1 eV, and their lifetimes, which would smooth peaks and dips, are left out.", "A reflectance is a flat surface's at normal incidence, and the colour is that of its mirror reflection in daylight. They and ε are means over polarisations. The film is free-standing and has that mean ε, and the sunlight is AM1.5G. The sphere is far smaller than the wavelength, and a value for a range is a mean over photon energy.", "These are the figures of the magnetic order that is given, and can change much with that order. The plasma energy and colour can be far off if the moments are false. Correlation, which makes the electrons of a narrow f band heavier, is left out, so the real plasma energies are probably lower. r²SCAN misplaces the f levels of uranium, so the transitions from or to them are unreliable.", "The lowest plasmon is taken as the first energy at which ε₁ rises through zero with an ε₂ under 2, or under 5 if that zero is sharp. The strongest peak of energy loss can lie far higher. Over 8 eV ε₁ often grazes zero, so the plasmon can be many eV wide, and another zero could have counted. Its energy hasn't been tested against measurement.", "The remaining notes are on the crystal's structure and ground state.", "A partly filled 5f shell has several states in r²SCAN, and a calculation can end in one that is up to 0.1 eV per atom above the lowest, with another gap and another ranking of the magnetic orders. In our tests, r²SCAN's volumes for metals with moments on uranium ran from 4% too small to 7% too large.", "DFT can miss strong correlation in the 5f bands of uranium, so the real states at the Fermi level may be quite different.", "r²SCAN can give a metal moments that are too large, or that the real one lacks, and can choose the wrong order.", "r²SCAN's large moments on Mn made several metals' volumes over 5% too large in our tests."], "caution": "The crystal's structure or ground state is in some doubt; see the notes after the results.", "structure": {"origin_choice": 2, "cell": {"a": 7.31}, "sites": [["U", "8a", 0.125, 0.125, 0.125], ["Mn", "16d", 0.5, 0.5, 0.5]], "relaxed_in": "r²SCAN", "starting_structure": "a measured one from the Crystallography Open Database"}, "values": {"unscreened_plasma_energy_of_free_electrons_eV": 3.05, "lowest_plasmon_eV": 10.71, "interband_onset_eV": null, "reflectance_percent": {"450 nm": 58, "550 nm": 60, "633 nm": 65, "650 nm": 66}, "permittivity_at_633_nm": {"ε1": -7.6, "ε2": 29}, "interband_ε2": {"0.5 eV": 71, "0.75 eV": 56, "1 eV": 61, "1.25 eV": 54, "1.5 eV": 54, "2 eV": 28, "3 eV": 20, "5 eV": 9.6}, "plasmonic_quality_−ε1/ε2_at_633_nm": 0.26, "colour_CIELAB": {"L*": 82, "a*": 2, "b*": 2, "C*": 3}, "sunlight_absorbed_by_an_opaque_piece_percent": 36, "daylight_through_a_10_nm_film_percent": 16, "absorption_of_a_small_sphere_in_water_um2_per_um3": {"400 to 700 nm": 11, "700 to 1350 nm": 2.6}, "mean_interband_ε2_from_800_to_2500_nm": 57}, "ground_state": {"method": "r²SCAN", "program": "dft", "energy_above_hull_meV_per_atom": 121, "magnetic_order": "ferrimagnetic"}, "notes_on_the_results": {"notes": ["The mean ε₁ first rises through zero at 0.49 eV, but with an ε₂ of 80 that is too damped to count as a plasmon. The lowest zero that is sharp, or has little loss, is the plasmon at 10.71 eV.", "The mean ε₂ of the transitions between bands is already over 1 at 0.3 eV, the lowest energy that is looked at, so no onset is given. A clear window, in which it stays under 1 just above the plasmon, is looked for only where the plasmon lies under 5 eV.", "The absorption of a small sphere of it in water has no strong, clear peak between 0.5 and 5 eV, but rises to 47 μm² per μm³ by 5 eV. The sphere's plasmon needs ε₁ near −3.5 and a small ε₂.", "The remaining notes are on the crystal's structure and ground state.", "Its volume ends 8% larger than in the measured structure from which it began, which is beyond the usual error.", "The crystal's relaxation began in space group Imma with 6 atoms in the primitive cell, and ended within 0.03 Å of the higher symmetry of space group Fd-3m.", "The ground state's moments on uranium are the spins alone, without the orbital moments that spin–orbit coupling brings. The real moments on uranium, and their order, may be quite different, and in many such metals they vanish."]}, "run_times": {"this_property": ["r²SCAN single point with independent-particle optics (6 atoms, 1,024 k-points, 74 empty bands, spin-polarised): 7.8 min on 4 vCPUs (AMD EPYC)."]}}